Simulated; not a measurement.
{"material": "amorphous SiO₂/largely crystalline HfO₂ with an oxide layer of Ti", "family": "dipole layers between amorphous silica and largely crystalline hafnia", "design": {"dopant": "Ti", "codopant": null, "share": 50}, "added_cations_1e14_per_cm2": {"Ti": 7.26}, "method": "Learned potentials made this structure. NEP89 quenched the two films, and PET-MAD relaxed them, and then, with every mass set to 25 u, melted the middle of the stack at 5000 K, held it at 3200 K for 4.5 ps, cooled it to 1400 K in 9 ps and then to 100 K, and relaxed it. r²SCAN at 500 eV (PAW, Γ point, dipole correction) then relaxed it for up to 12 steps, towards 0.12 eV/Å. Atoms tagged 0 stayed where the potentials put them, and those tagged 2 moved as one body. The undoped stacks' and crystalline oxides' values were calculated beforehand in the DFT code, with the same PAW files. A threshold shift is the vacuum step of a blank, which is the same stack with a layer of HfO₂, less this stack's.", "check_against_measurements": "This method missed its check: for six elements, differences between mean shifts were 0.32 V off, where 0.25 was allowed and predicting no change gives 0.44. That supports a large change's direction, and not its size. The other quantities are unchecked. Measured with Ti alone, in other stacks: about +0.25 V for 1 nm of its oxide (Maeng et al., Applied Physics Letters 96, 082905, 2010).", "limits": "There is no silicon channel, gate metal or fixed charge, and the layer was put at the interface by hand. The potentials have no explicit long-range electrostatics. PET-MAD's energies favour large dipoles more than r²SCAN's do, so it probably exaggerates differences between layers. The slab's free faces can set its gap. The melt's height is fixed by an assumed volume for each oxide, which the added thickness mostly repeats.", "note": "This is one small glass. Its step scatters from glass to glass by 0.6 to 1.2 V, depending on the layer, so only the mean of many is a prediction. A state's shares are as the DFT code divides it among the atoms, and another division would give other shares.", "zero_of_the_shifts": "The blank only adds HfO₂ to HfO₂, which should shift nothing, yet its vacuum step lies 0.26 ± 0.05 V from that of the stack with no layer, for an unknown cause. So the zero of these shifts is unsure by about that much, and those from the blank were mostly more negative than the measured ones. This layer's mean shift is negative from the blank and positive from the stack with no layer, so the calculation doesn't show which way it moves a threshold.", "threshold_shift_of_all_cells_V": {"mean": -0.029, "standard_error": 0.062, "cells": 127, "mean_from_the_stack_with_no_layer": 0.234}, "r2SCAN": {"vacuum_step_hafnia_less_silica_eV": -1.202, "slab_gap_eV": 2.802, "highest_filled_state_shares": {"O": 0.95, "Si": 0.0, "Hf": 0.04, "Ti": 0.01}, "lowest_empty_state_shares": {"O": 0.22, "Si": 0.0, "Hf": 0.03, "Ti": 0.75}, "threshold_shift_V": -0.343, "largest_force_left_eV_per_angstrom": 0.081, "dopants": {"Ti": {"effective_coordination_number": 4.46, "oxygen_bond_angstrom": 1.887, "share_of_its_oxygens_on_Si": 0.3, "share_of_its_oxygens_on_Hf": 0.6}}, "Si_O_Si_bridges": 42, "oxygens_on_one_Si": 12, "O_O_bonds": 0}, "structure_from_the_learned_potentials": {"cell_angstrom": [10.5, 10.5, 29.0], "elements": "O Si Si Si O O O Si O O O O O O O Si O O Si Si O O Si O O Si O O Si O Si O Si O Si O O O Si O O O O O Si Si O O O Si O O O O Si O O Si O O O O O Si O Si O Si Si Si O O O O O Hf O Hf O O Hf Hf Hf Hf Hf O O O Hf O O O O Hf O Hf O O O O O O O O O O O O O Hf O Hf Hf O Hf Hf O O O O Hf Hf O O O Hf O O Hf O Hf Hf Hf O O O Hf O O O O Hf O O Ti O Ti Ti Ti Ti O O O O O Ti O O O Ti O O O O Ti O O O", "tags": "111010100110101011000100100011101000011111101111011010101000010100111010111121111111212121222221221212221222122122211111211122211122221122122121111111111111111111111111", "positions_angstrom": [[1.424, 2.964, 14.547], [7.413, 9.069, 10.485], [2.326, 8.55, 11.365], [6.634, 8.382, 7.557], [7.609, 2.279, 12.737], [3.826, 2.789, 8.872], [9.843, 8.516, 13.044], [9.465, 2.589, 8.324], [0.504, 2.255, 7.861], [7.301, 6.692, 13.524], [0.978, 8.767, 10.454], [0.215, 10.23, 7.818], [3.23, 9.92, 11.348], [9.564, 5.928, 6.137], [7.446, 0.139, 10.98], [0.152, 10.073, 6.183], [3.151, 2.156, 11.332], [6.582, 2.733, 10.518], [8.408, 1.641, 5.888], [4.251, 2.934, 7.332], [5.741, 6.997, 7.558], [2.243, 8.16, 12.961], [5.97, 5.375, 7.479], [7.142, 5.053, 6.416], [6.762, 5.423, 11.389], [5.689, 0.572, 6.15], [8.088, 7.968, 7.013], [10.138, 7.206, 8.448], [10.488, 1.738, 11.021], [0.273, 3.022, 11.994], [6.13, 4.3, 10.42], [8.391, 1.663, 7.522], [3.375, 3.379, 10.302], [6.766, 9.087, 8.999], [2.854, 0.858, 6.195], [1.548, 0.157, 5.523], [4.211, 0.313, 5.48], [1.152, 1.093, 10.043], [10.299, 7.7, 9.997], [9.272, 3.306, 14.663], [1.961, 5.321, 12.635], [3.969, 3.328, 15.146], [0.278, 6.303, 10.72], [4.683, 4.481, 7.033], [9.88, 10.115, 13.33], [3.695, 0.825, 12.111], [6.501, 8.119, 11.439], [9.375, 2.251, 9.924], [3.076, 2.492, 6.27], [7.77, 2.887, 14.212], [9.873, 5.594, 13.311], [6.43, 4.784, 8.915], [8.893, 8.396, 10.401], [9.149, 4.119, 7.928], [6.31, 6.726, 12.266], [2.651, 0.53, 7.806], [2.804, 7.04, 10.786], [9.586, 7.378, 6.914], [9.504, 0.503, 5.489], [8.792, 3.213, 5.489], [6.974, 1.133, 5.299], [5.318, 0.971, 12.116], [6.045, 9.573, 6.644], [6.749, 1.494, 11.566], [5.433, 1.809, 7.186], [8.686, 4.574, 6.434], [10.103, 0.51, 12.001], [7.758, 0.14, 15.322], [1.776, 5.756, 11.02], [1.196, 0.878, 8.439], [9.99, 2.859, 17.785], [10.424, 8.464, 6.017], [8.446, 2.548, 20.025], [0.372, 10.465, 14.538], [1.14, 2.299, 19.977], [5.047, 6.408, 17.959], [10.168, 1.197, 21.886], [3.069, 8.7, 19.291], [5.534, 4.394, 17.599], [8.548, 7.69, 20.064], [3.294, 4.264, 19.604], [10.136, 9.027, 19.575], [8.609, 1.298, 18.42], [5.124, 9.991, 16.912], [6.668, 4.976, 23.274], [3.194, 0.884, 13.648], [4.919, 8.928, 23.639], [4.923, 7.981, 19.969], [4.919, 7.56, 22.168], [3.042, 6.014, 18.142], [3.163, 3.725, 21.688], [6.667, 6.444, 21.88], [10.171, 3.725, 21.692], [10.167, 4.974, 23.277], [3.165, 1.196, 21.883], [6.532, 3.727, 19.475], [4.915, 3.679, 23.639], [1.42, 8.924, 23.64], [4.912, 2.726, 20.048], [10.166, 6.444, 21.884], [3.079, 0.136, 19.014], [1.42, 3.678, 23.651], [1.417, 0.867, 23.701], [8.417, 0.871, 23.7], [1.473, 4.932, 20.029], [8.414, 6.122, 23.698], [6.674, 3.723, 21.691], [4.918, 0.869, 23.693], [1.772, 8.573, 17.557], [4.918, 2.31, 22.168], [6.675, 8.973, 21.685], [10.317, 4.012, 19.606], [1.417, 7.559, 22.166], [1.416, 6.121, 23.698], [8.418, 7.561, 22.166], [0.453, 9.809, 16.442], [4.277, 8.342, 17.556], [8.221, 5.082, 16.726], [2.834, 2.976, 18.112], [6.995, 2.379, 17.866], [10.168, 10.221, 23.272], [1.537, 6.644, 16.798], [1.788, 0.905, 16.557], [8.43, 10.225, 19.69], [3.169, 6.445, 21.884], [6.67, 10.225, 23.27], [10.17, 8.974, 21.684], [7.154, 1.71, 15.235], [6.837, 8.816, 19.614], [4.468, 1.248, 16.38], [1.417, 2.312, 22.175], [8.42, 2.314, 22.173], [3.167, 10.221, 23.27], [8.423, 3.679, 23.65], [6.267, 10.288, 18.413], [9.734, 8.018, 17.898], [3.166, 4.974, 23.275], [6.671, 1.196, 21.881], [6.935, 7.281, 18.212], [4.919, 6.121, 23.701], [8.421, 8.928, 23.642], [5.577, 2.965, 16.239], [3.167, 8.973, 21.683], [8.542, 7.236, 15.575], [1.922, 1.456, 18.463], [6.737, 4.053, 14.723], [9.818, 4.238, 16.47], [7.153, 6.02, 15.234], [0.41, 4.074, 13.496], [2.796, 1.939, 15.119], [2.895, 6.507, 15.274], [0.153, 0.188, 18.441], [8.42, 5.084, 19.418], [1.358, 7.997, 20.071], [6.514, 9.677, 15.586], [9.805, 7.159, 14.271], [8.362, 10.42, 13.868], [4.794, 6.632, 12.874], [10.484, 5.464, 17.902], [8.668, 6.483, 18.205], [5.104, 5.311, 19.759], [5.682, 6.494, 15.985], [8.865, 0.155, 16.528], [4.563, 4.334, 10.828], [3.099, 6.635, 13.535], [0.556, 7.938, 15.456], [2.113, 4.412, 10.172], [0.49, 5.239, 15.512]]}, "structure_after_r2SCAN": {"cell_angstrom": [10.5, 10.5, 29.0], "elements": "O Si Si Si O O O Si O O O O O O O Si O O Si Si O O Si O O Si O O Si O Si O Si O Si O O O Si O O O O O Si Si O O O Si O O O O Si O O Si O O O O O Si O Si O Si Si Si O O O O O Hf O Hf O O Hf Hf Hf Hf Hf O O O Hf O O O O Hf O Hf O O O O O O O O O O O O O Hf O Hf Hf O Hf Hf O O O O Hf Hf O O O Hf O O Hf O Hf Hf Hf O O O Hf O O O O Hf O O Ti O Ti Ti Ti Ti O O O O O Ti O O O Ti O O O O Ti O O O", "tags": "111010100110101011000100100011101000011111101111011010101000010100111010111121111111212121222221221212221222122122211111211122211122221122122121111111111111111111111111", "positions_angstrom": [[1.561, 2.746, 14.38], [7.465, 9.028, 10.448], [2.411, 8.498, 11.311], [6.634, 8.382, 7.557], [7.784, 2.12, 12.568], [3.826, 2.789, 8.872], [9.922, 8.385, 12.83], [9.465, 2.589, 8.324], [0.504, 2.255, 7.861], [7.5, 6.711, 13.486], [1.054, 8.72, 10.41], [0.215, 10.23, 7.818], [3.335, 9.848, 11.22], [9.564, 5.928, 6.137], [7.528, 0.099, 10.87], [0.152, 10.073, 6.183], [3.212, 2.093, 11.315], [6.615, 2.717, 10.45], [8.408, 1.641, 5.888], [4.251, 2.934, 7.332], [5.741, 6.997, 7.558], [2.352, 8.145, 12.914], [5.97, 5.375, 7.479], [7.142, 5.053, 6.416], [6.831, 5.374, 11.406], [5.689, 0.572, 6.15], [8.088, 7.968, 7.013], [10.138, 7.206, 8.448], [10.49, 1.706, 10.998], [0.334, 2.975, 11.958], [6.16, 4.282, 10.419], [8.391, 1.663, 7.522], [3.412, 3.346, 10.317], [6.766, 9.087, 8.999], [2.854, 0.858, 6.195], [1.548, 0.157, 5.523], [4.211, 0.313, 5.48], [1.168, 1.074, 10.038], [10.346, 7.675, 9.988], [9.41, 3.078, 14.515], [2.004, 5.283, 12.618], [4.116, 3.178, 14.883], [0.32, 6.274, 10.713], [4.683, 4.481, 7.033], [9.868, 9.965, 13.181], [3.792, 0.733, 12.007], [6.572, 8.085, 11.424], [9.38, 2.244, 9.916], [3.076, 2.492, 6.27], [7.914, 2.694, 14.042], [9.925, 5.496, 13.397], [6.43, 4.784, 8.915], [8.937, 8.369, 10.361], [9.149, 4.119, 7.928], [6.42, 6.704, 12.269], [2.651, 0.53, 7.806], [2.867, 6.97, 10.765], [9.586, 7.378, 6.914], [9.504, 0.503, 5.489], [8.792, 3.213, 5.489], [6.974, 1.133, 5.299], [5.407, 0.912, 12.009], [6.045, 9.573, 6.644], [6.821, 1.437, 11.433], [5.433, 1.809, 7.186], [8.686, 4.574, 6.434], [10.068, 0.457, 11.927], [7.722, -0.09, 15.178], [1.812, 5.713, 11.01], [1.196, 0.878, 8.439], [9.998, 2.484, 17.595], [10.424, 8.464, 6.017], [8.506, 2.191, 19.824], [0.35, 10.319, 14.389], [1.226, 1.914, 19.768], [5.08, 6.148, 17.791], [10.235, 0.838, 21.666], [3.151, 8.348, 19.037], [5.474, 4.102, 17.475], [8.624, 7.352, 19.825], [3.355, 3.973, 19.425], [10.226, 8.678, 19.369], [8.56, 0.921, 18.241], [5.075, 9.93, 16.952], [6.735, 4.616, 23.054], [3.315, 0.689, 13.551], [4.986, 8.568, 23.419], [4.997, 7.664, 19.749], [4.986, 7.2, 21.948], [3.048, 5.923, 18.048], [3.23, 3.366, 21.468], [6.734, 6.084, 21.66], [10.238, 3.366, 21.471], [10.234, 4.615, 23.057], [3.232, 0.837, 21.663], [6.566, 3.434, 19.277], [4.982, 3.319, 23.419], [1.487, 8.565, 23.42], [4.95, 2.406, 19.832], [10.234, 6.085, 21.664], [3.334, -0.191, 18.643], [1.486, 3.318, 23.431], [1.484, 0.508, 23.481], [8.484, 0.511, 23.48], [1.508, 4.555, 19.819], [8.481, 5.763, 23.478], [6.742, 3.364, 21.471], [4.986, 0.509, 23.473], [1.888, 8.372, 17.294], [4.985, 1.95, 21.947], [6.742, 8.614, 21.465], [10.342, 3.638, 19.399], [1.484, 7.2, 21.946], [1.483, 5.762, 23.478], [8.485, 7.202, 21.946], [0.532, 9.604, 16.239], [4.448, 8.118, 17.351], [8.241, 4.675, 16.544], [2.836, 2.725, 17.896], [7.025, 2.128, 17.666], [10.234, 9.862, 23.051], [1.429, 6.434, 16.7], [1.895, 0.666, 16.372], [8.536, 9.858, 19.53], [3.236, 6.086, 21.664], [6.737, 9.865, 23.05], [10.237, 8.614, 21.464], [7.281, 1.533, 15.058], [6.918, 8.497, 19.405], [4.536, 1.182, 16.234], [1.484, 1.953, 21.955], [8.486, 1.954, 21.953], [3.234, 9.861, 23.05], [8.49, 3.32, 23.43], [6.457, 10.093, 18.285], [10.004, 7.525, 17.743], [3.233, 4.614, 23.055], [6.738, 0.836, 21.66], [6.99, 6.969, 18.02], [4.986, 5.762, 23.481], [8.488, 8.568, 23.421], [5.7, 2.821, 16.013], [3.234, 8.613, 21.463], [8.539, 6.923, 15.695], [2.048, 1.151, 18.253], [6.865, 3.872, 14.456], [9.892, 3.879, 16.327], [7.225, 5.759, 15.121], [0.574, 3.968, 13.491], [2.966, 1.776, 14.988], [2.875, 6.428, 15.198], [0.22, -0.152, 18.232], [8.434, 4.73, 19.203], [1.446, 7.687, 19.851], [6.391, 9.605, 15.516], [9.603, 7.087, 14.105], [8.321, 10.096, 13.735], [4.931, 6.592, 12.91], [10.492, 5.08, 17.762], [8.709, 6.143, 17.984], [5.148, 5.032, 19.604], [5.696, 6.1, 15.82], [8.858, -0.169, 16.36], [4.601, 4.299, 10.852], [3.177, 6.606, 13.499], [0.452, 7.702, 15.278], [2.142, 4.363, 10.179], [0.694, 4.825, 15.461]]}, "run_times": ["melt and quench of 2 cells with the learned potential PET-MAD, 64 runs (168 atoms): 2,288 to 5,323 s each on 4 vCPUs (AMD EPYC, Intel Xeon).", "r²SCAN relaxation, 128 runs (168 atoms): 71 to 881 s each on 16 vCPUs (AMD EPYC, Intel Xeon).", "HSE06 single point, 4 runs (168 atoms): 429 to 846 s each on 16 vCPUs (AMD EPYC, Intel Xeon)."]}